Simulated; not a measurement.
{"formula": "Zr2WO4(PO4)2", "space_group": "Pbcn", "property": "point defect", "of": {"defect": "Co on Zr's site"}, "method": {"name": "r²SCAN supercell at one k-point, searched from several starting structures in PBEsol, relaxed in VASP, given its energies by single points in our DFT code, corrected for its size, and set against HSE06's band edges", "program": "VASP 6.6.1 for the supercells' structures, with our DFT code for their energies, our DFT code for the band edges and the permittivity, and pydefect 0.10.1 for the correction", "known_error": "Twenty-nine levels of Ti to Cu, nearly all in tetrahedral semiconductors, were 0.2 eV from measured ones on average, but both in gaps of over 3.5 eV were 0.8 too high; formation energies were 0.5 eV off for Schottky and Frenkel pairs, nearly all in halides, and a like calculation of neutral oxygen vacancies was 0.8 eV off. All those tests but the oxygen vacancies' had VASP's energies for the supercells, and not our DFT code's. The cells weren't relaxed again in our DFT code, which would usually change the energies only slightly. A capture's relaxation and emission peak are more sensitive to that."}, "notes": ["Charges from +3 to −3 were calculated, in a supercell of 68 atoms whose images lie 9.2 Å apart. There, at one mean-value k-point, away from Γ, VASP relaxed 35 defect structures with PBEsol, and then, with r²SCAN, the best at each charge that the defect held. A relaxation stops, often at its first step in the second functional, once it is predicted to gain under 4 meV more in the first or 8 meV in the second, and that gain is counted. One that runs out of steps may have up to 50 meV left. The size correction (after Kumagai and Oba) uses a static permittivity of 8.0 to 9.4 by axis.", "The remaining notes are on the crystal's structure and ground state.", "In a wide-gap oxide of Ti, V, Nb, Ta, Mo or W, the gap in r²SCAN is typically 0 to 15% below the measured edge of absorption, by our tests."], "caution": "Some of these results are doubtful; see the notes after them.", "values": {"host_band_gap_eV": 5.28, "stable_charges": [1, 0, -1, -2], "further_charges_may_be_stable": true, "transition_levels": [{"charges": "+1/0", "above_valence_band_eV": 0.65, "below_conduction_band_eV": 4.63}, {"charges": "0/-1", "above_valence_band_eV": 1.75, "below_conduction_band_eV": 3.53}, {"charges": "-1/-2", "above_valence_band_eV": 3.42, "below_conduction_band_eV": 1.86}], "formation_energy_with_fermi_level_at_valence_band_top_eV": {"+2": 2.53, "+1": 2.09, "0": 2.74, "-1": 4.49, "-2": 7.9, "-3": 13.35}, "formation_energy_with_fermi_level_in_mid_gap_eV": 1.85, "growth_for_these_energies": {"favours_the_defect": "most", "chemical_potentials_from_elements_at_0_K_eV": {"Co": -1.72, "Zr": -9.36}, "in_equilibrium_with": ["O₂ gas at 1000 K and 1 bar", "solid Zr₂O(PO₄)₂ from the Materials Project", "solid Co₃O₄ from the Materials Project", "solid ZrP₂O₇ (structure by analogy)"]}, "unpaired_electrons": {"+1": 4, "0": 5, "-1": 4, "-2": 3}, "capture_of_a_carrier": {"charge_before": -2, "captures": "hole", "zero_phonon_line_eV": 3.42, "relaxation_energy_eV": 0.82, "mean_phonon_energy_meV": 99, "huang_rhys_factor": 8.3, "classical_barrier_to_nonradiative_capture_eV": 2.05, "emission_peak_if_radiative_eV": 2.59, "emission_width_at_300_K_eV": 0.69}}, "structure": {"cell": {"a": 12.385, "b": 9.23, "c": 9.407}, "sites": [["Zr", "8d", 0.1307, 0.226, 0.0479], ["W", "4c", 0, 0.5384, 0.25], ["P", "8d", 0.1433, 0.1169, 0.3947], ["O", "8d", 0.0279, 0.1698, 0.4168], ["O", "8d", 0.0701, 0.3503, 0.8727], ["O", "8d", 0.0939, 0.4263, 0.1602], ["O", "8d", 0.1517, 0.0449, 0.9289], ["O", "8d", 0.1764, 0.1412, 0.239], ["O", "8d", 0.2192, 0.2008, 0.4935]], "relaxed_in": "r²SCAN", "starting_structure": "a calculated one from the Materials Project"}, "ground_state": {"method": "r²SCAN", "program": "our DFT code", "energy_above_hull_meV_per_atom": 5, "magnetic_order": "none"}, "notes_on_the_results": {"notes": ["Aligned by the mean electrostatic potential, HSE06's valence-band top lies 0.78 eV below r²SCAN's, and its conduction-band bottom 0.36 eV above r²SCAN's, whose gap is 4.14 eV with the supercell's settings. These values leave out spin–orbit coupling, which narrows the ground state's gap by 0.02 eV. Unless it is said below, a deep level stays put while those edges move, so its depth changes by that edge's shift.", "The formation energies and levels are from single points in our DFT code with r²SCAN, at the same k-point, on the structures that VASP relaxed: the perfect cell's and the defect's at charges of +3, +2, +1, 0, −1, −2 and −3. The elements' energies are our DFT code's too, as the chemical potentials are. The structures, the spins, the orbitals that decide which states count and the relaxation that follows a capture are VASP's. So are r²SCAN's own gap and band edges above, and the energy by which the perfect crystal traps a carrier, which therefore compares only roughly with the energies here.", "At a charge of −1, with four unpaired electrons and 81% of the atoms' spin on one Co, it has 6 O at 1.92 to 2.12 Å, where Zr had 6 O at 2.03 to 2.18 Å. At a charge of −2, with three unpaired electrons and 92% of the atoms' spin on one Co, it has 6 O at 2.04 to 2.13 Å, where Zr had 6 O at 2.03 to 2.18 Å. At a charge of 0, with five unpaired electrons and 67% of the atoms' spin on one Co, it has 6 O at 1.89 to 2.15 Å, where Zr had 6 O at 2.03 to 2.18 Å. At a charge of +1, with four unpaired electrons and 61% of the atoms' spin on one Co, it has 6 O at 1.86 to 2.07 Å, where Zr had 6 O at 2.03 to 2.18 Å.", "These energies put the crystal 5 meV per atom above its competing phases of other formulas, which is within the functional's error, so it is taken as level with them, which narrows the chemical potentials' range or fixes them.", "At a charge of −2 the defect can capture a hole from the valence-band top, which frees 3.42 eV. The atoms then move, by 2.0 amu^½ Å in mass-weighted distance, and give 0.82 eV to phonons, so the emission peaks at 2.59 eV. Of that relaxation, 0.35 eV is the correction for the cell's size, mostly for the ions' polarisation beyond it. The motion and its forces are only those within the cell. By the forces that set off that motion, the phonons' mean energy is 99 meV, and so the Huang–Rhys factor is 8.3. That makes the band 0.67 eV wide at half its height in the cold, and 0.69 eV at 300 K. The two states' parabolas cross 2.0 eV up, which is the classical barrier to capture without light. Any error in HSE06's gap passes into these energies. Stiff modes rule the phonons' mean energy, so the Huang–Rhys factor is a lower bound. This isn't the light of a transition within Co's own d or f shells, which wasn't calculated. The hole is taken from its band's edge, though by this method it first traps itself in this crystal, by 0.88 eV, which would lower the zero-phonon line by as much. In our tests in GaN, this method's emission peaks were 0.15 to 0.9 eV too low.", "Where Co has a partly filled d or f shell, its levels are less sure, since r²SCAN misplaces such a shell. At a charge of +3 a state with four unpaired electrons lay lowest in PBEsol, but had some of its charge in a band. So the one that was kept, with no unpaired electrons, may be an excited state, and that charge more stable than it seems.", "With the Fermi level at the valence-band top, the formation energy is 3.42 eV at a charge of +3. By these runs that charge is never stable, and in a larger cell the defect may not keep it.", "O₂ is taken as no richer than at 1000 K and 1 bar, and all else is at 0 K. With the Fermi level less than 1.32 eV below the conduction-band bottom its energy is below zero, so it would form until it had pushed the Fermi level back.", "At a charge of +2 and −3, where it isn't stable, the last carriers may be the band's own, which only so small a cell holds near the defect. The size correction reaches 1.5 eV, so the energy at a charge of −3 is less sure. The level (+1/0) lies inside r²SCAN's own valence band, and would leave the gap if it moved with that edge to HSE06's. By this method, the last hole at a charge of +1 is bound hardly more deeply, if at all, than one that traps itself in the perfect crystal, which gains 0.88 eV with its self-interaction avoided. So it may belong or pass to the host, and that charge may not be stable. Only the nearest neighbours are listed, so longer bonds may be left out. In such a compound of W, HSE06's gap may be too wide as well as too narrow, and the levels' depths err with it. The edges' error also passes into the formation energies of charged states, and of those with a shallow or localised carrier."]}, "run_times": {"this_property": ["Our DFT code, HSE06 single point with band energies (68 atoms, 4 k-points, bands at 3 k-points): 6.5 min on 32 vCPUs (AMD EPYC).", "Our DFT code, r²SCAN single point with band energies (68 atoms, 24 k-points, bands at 4 k-points): 24 s on 16 vCPUs (AMD EPYC).", "Our DFT code, r²SCAN DFPT Γ-point phonons, permittivity and Born charges with their ground state (68 atoms, 8 k-points, further k-points of its own for the field's response): 4.9 min on 16 vCPUs (AMD EPYC).", "pydefect, finite-size charge corrections, 42 runs: 2 to 3 s each on 4 vCPUs, summing to 97 s.", "Our DFT code, r²SCAN single point, 8 runs (68 atoms, 1 k-point): from 39 s (spin-polarised) to 2.7 min (charged cell) on 4 vCPUs (Intel Xeon), summing to 15 min.", "Its runs, timed or not, include those on the perfect crystal, and any on an element, but not those behind its hull of competing phases."]}}